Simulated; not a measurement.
{"reaction": "Rh(hfac)(chd) → Rh(chd) + hfac", "what": "Loss of hfac from (1,3-cyclohexadiene)(hexafluoroacetylacetonato)rhodium as a radical, in the gas", "ligands": {"hfac": "hexafluoroacetylacetonato", "chd": "1,3-cyclohexadiene"}, "about": "Each species is calculated as one uncharged molecule in vacuum, in its lowest form found, whatever its form in a real solid, liquid or vapour. Molecules are chosen to fill series, and some have never been made.", "series": ["Loss of X from Rh(chd)X as a radical, in the gas"], "method": {"program": "The DFT code, in Gaussian basis sets, with all electrons and scalar relativity (X2C).", "structures": "Shapes, conformers and spins were searched with the learned potential OrbMol-v2. The lowest few of each spin were then relaxed in PBE0-D3(BJ), which also gave the harmonic vibrations. That used x2c-TZVPPall on C and H, and the energies' basis on other atoms.", "energies": "Single points on those structures, each with a search for lower electronic states, in x2c-TZVPPall (quadruple zeta from K on) with added diffuse functions, and with no counterpoise correction. Open shells are unrestricted, and so is a singlet where that lowers it. Each species has the spin that is lowest in ωB97M-V, which is the main method. ωB97M(2) is a double hybrid. Its second-order term can fail badly for a partly filled d shell, above all in the first row.", "CCSD(T)": "On restricted Hartree–Fock orbitals, in x2c-TZVPPall, plus MP2's change on going to x2c-QZVPPall with added diffuse functions. Hf to Hg instead have cc-pwCVTZ-PP and cc-pwCVQZ-PP, with core potentials. The valence is correlated, with any shells just under it, and the rest is frozen. It isn't extrapolated to a complete basis.", "thermal_terms": "An ideal gas at 1 bar, of rigid rotors with PBE0-D3(BJ)'s unscaled harmonic vibrations. The entropy of modes under about 100 cm⁻¹ is damped by Grimme's formula. Only one conformer counts, so entropies and free energies of floppy molecules are rough. All the methods share these terms, and the spin–orbit shift.", "charges_and_bond_orders": "Intrinsic charges and spin populations come from the DFT code's own form of intrinsic atomic orbitals, and bond orders are Wiberg–Mayer indices in similar orbitals.", "spin_orbit_coupling": "Its shift is that of self-consistent two-component PBE0, in a triple-zeta basis with spin–orbit core potentials on heavy atoms. A light degenerate radical has its first-order lowering instead, and a free F, Cl or Br atom has its hydride's shift plus that lowering (an atom's from the DFT code's built-in PBE atom)."}, "check_against_measurements": "This reaction counts as unchecked, as the check had too few cases like it. On 30 measured transition metals' bond enthalpies (nearly all to F, Cl or methyl, and none of them to Zr or Hf), ωB97M-V is off by a mean of 18 kJ/mol (4.8%), and passes the marks that were set beforehand.", "check_of_the_search": "Of 139 random reactions that were searched again, with 2.5 times the effort and other random starts, 0 of 263 species and 2 of 32 saddles came out over 4 kJ/mol lower. The largest fall in a barrier was 41 kJ/mol (13%). The reaction enthalpies moved by a mean of 0.1 kJ/mol (0.04%). That leaves out 1 whose repeat hadn't ended.", "doubts": ["Some of these results are doubtful; see the notes after them."], "products_less_reactants": {"enthalpy_at_298_K_kJ_per_mol": {"ωB97M-V": 471.2, "PBE0-D3(BJ)": 476.6, "r²SCAN-D4": 499.7, "ωB97M(2)": 508.1, "CCSD(T)": 499.7}, "agreement": "The 5 values agree on its sign. They span 37 kJ/mol, or 8% of ωB97M-V's.", "its_parts_kJ_per_mol": {"ωB97M-V electronic energy": 486.1, "spin–orbit shift": -0.4, "PBE0-D3(BJ) zero-point energy": -17.0, "heating to 298 K": 2.5}, "PBE0-D3(BJ)_entropy_at_298_K_J_per_mol_K": 232, "ωB97M-V_Gibbs_energy_at_1_bar_kJ_per_mol": {"298 K": 402, "500 K": 353, "700 K": 305}, "D3(BJ)_dispersion's_part_of_PBE0's_value_kJ_per_mol": 15.6}, "the_broken_bond_in_PBE0-D3(BJ)": {"ligand": "hfac", "binds": "by 2 of its 2 possible donor atoms", "distances_Å": {"Rh–O": [2.05, 2.05]}, "sum_of_those_bonds'_orders": 0.65, "ligand's_intrinsic_charge_e": -0.61, "ligand's_Bader_charge_e": -0.72, "electronic_energy_to_part_the_unrelaxed_fragments_kJ_per_mol": 535, "their_relaxation_afterwards_kJ_per_mol": {"the rest": -10, "the ligand": -33}}, "ceilings_on_the_rate": {"method": "A rough ceiling, as no path was searched: the equilibrium constant, times the rate at which the two products would rejoin if every collision of hard spheres 5 Å across did so, and at most kT/h. A barrier to rejoining, a change of spin or the need to line up makes the real rate lower, perhaps by powers of ten. It's the forward rate alone, in the high-pressure limit, so a small molecule at a reactor's pressure can be far slower, and a surface far faster. The rates aren't checked against measurements, and an error of 10 kJ/mol changes one 8-fold at 300 °C. The methods share their entropies, whose error can be tenfold too, and isn't in the spread.", "200 °C": {"log10_of_the_rate_per_s": {"ωB97M-V": -30.1, "PBE0-D3(BJ)": -30.7, "r²SCAN-D4": -33.3, "ωB97M(2)": -34.2, "CCSD(T)": -33.3}, "spread_across_methods_in_powers_of_ten": 4.1, "in_ωB97M-V": {"set_by": "the products' parting", "ΔH_kJ_per_mol": 470, "log10_of_the_prefactor_of_exp(−ΔH/RT)_per_s": 21.8}}, "300 °C": {"log10_of_the_rate_per_s": {"ωB97M-V": -21.0, "PBE0-D3(BJ)": -21.5, "r²SCAN-D4": -23.6, "ωB97M(2)": -24.4, "CCSD(T)": -23.6}, "spread_across_methods_in_powers_of_ten": 3.4, "in_ωB97M-V": {"set_by": "the products' parting", "ΔH_kJ_per_mol": 470, "log10_of_the_prefactor_of_exp(−ΔH/RT)_per_s": 21.8}}, "400 °C": {"log10_of_the_rate_per_s": {"ωB97M-V": -14.6, "PBE0-D3(BJ)": -15.0, "r²SCAN-D4": -16.8, "ωB97M(2)": -17.5, "CCSD(T)": -16.8}, "spread_across_methods_in_powers_of_ten": 2.9, "in_ωB97M-V": {"set_by": "the products' parting", "ΔH_kJ_per_mol": 469, "log10_of_the_prefactor_of_exp(−ΔH/RT)_per_s": 21.7}}}, "species": [{"species": "Rh(hfac)(chd)", "name": "(1,3-cyclohexadiene)(hexafluoroacetylacetonato)rhodium", "formula": "C11H9F6O2Rh", "spin": "singlet", "spins_tried": ["singlet", "triplet"], "starts_relaxed": {"by the learned potential": 54, "by DFT, until clearly higher": 6}, "in_PBE0-D3(BJ)": {"bonds_to_the_centre": [{"ligand": "hfac", "count": 1, "binds": "by 2 of its 2 possible donor atoms", "distances_Å": {"Rh–O": [2.05, 2.05]}, "sum_of_those_bonds'_orders": 0.65, "ligand's_intrinsic_charge_e": -0.61}, {"ligand": "chd", "count": 1, "binds": "by 4 of its 4 possible donor atoms", "distances_Å": {"Rh–C": [2.067, 2.067, 2.113, 2.114]}, "sum_of_those_bonds'_orders": 1.99, "ligand's_intrinsic_charge_e": -0.02}], "angles_degrees": {"O–Rh–O": [89], "O–Rh–chd": [136]}, "centre's_charge_e": {"intrinsic": 0.63, "Bader": 0.68}, "dipole_moment_D": 3.84, "highest_filled_level_eV": -6.61, "orbital_gap_eV": 4.24, "zero_point_energy_kJ_per_mol": 507.5, "entropy_at_298_K_J_per_mol_K": 581, "strongest_harmonic_infrared_bands_[cm⁻¹,km/mol]": [[1194, 467], [1221, 165], [1235, 486], [1281, 438], [1679, 317]], "atoms_Å": "Rh 0.000 0.000 0.000; F -1.507 -4.414 -0.635; C -0.435 -4.306 0.151; F 0.367 -5.340 -0.109; F -0.841 -4.413 1.417; C 0.251 -2.950 -0.073; O -0.503 -1.980 0.175; C 1.569 -2.936 -0.516; C 2.251 -1.755 -0.789; C 3.686 -1.843 -1.330; F 4.525 -1.198 -0.519; F 4.119 -3.100 -1.447; F 3.759 -1.274 -2.535; O 1.852 -0.573 -0.668; H 2.070 -3.874 -0.683; C -0.960 2.192 -1.659; C -2.220 1.438 -1.216; C -1.992 0.702 0.077; C -1.218 1.238 1.120; C -0.038 1.942 0.704; C 0.169 1.993 -0.684; H -0.637 1.848 -2.643; H -1.157 3.265 -1.763; H -2.521 0.718 -1.979; H -3.068 2.121 -1.093; H -2.744 -0.032 0.350; H -1.382 0.992 2.162; H 0.714 2.243 1.424; H 1.155 2.296 -1.024"}}, {"species": "Rh(chd)", "name": "(1,3-cyclohexadiene)rhodium", "formula": "C6H8Rh", "spin": "doublet", "⟨S²⟩_in_ωB97M-V": 0.755, "spins_tried": ["doublet", "quartet"], "starts_relaxed": {"by the learned potential": 46, "by DFT, until clearly higher": 4}, "in_PBE0-D3(BJ)": {"bonds_to_the_centre": [{"ligand": "chd", "count": 1, "binds": "by 4 of its 4 possible donor atoms", "distances_Å": {"Rh–C": [2.072, 2.079, 2.203, 2.205]}, "sum_of_those_bonds'_orders": 1.9, "ligand's_intrinsic_charge_e": -0.29}], "centre's_charge_e": {"intrinsic": 0.29, "Bader": 0.18}, "centre's_intrinsic_spin_population": 0.74, "dipole_moment_D": 0.77, "highest_filled_level_eV": -4.25, "orbital_gap_eV": 2.66, "zero_point_energy_kJ_per_mol": 323.4, "entropy_at_298_K_J_per_mol_K": 352, "strongest_harmonic_infrared_bands_[cm⁻¹,km/mol]": [[531, 41], [774, 55], [3003, 23], [3021, 85], [3080, 32]], "atoms_Å": "Rh 0.000 0.000 0.000; C 2.684 0.021 -1.193; C 1.985 1.259 -1.789; C 0.889 1.800 -0.906; C 0.988 1.754 0.490; C 1.677 0.617 1.064; C 2.171 -0.345 0.176; H 3.765 0.197 -1.134; H 2.563 -0.839 -1.857; H 2.721 2.053 -1.966; H 1.568 1.022 -2.771; H 0.268 2.577 -1.341; H 0.483 2.468 1.130; H 1.688 0.470 2.138; H 2.562 -1.265 0.599"}}, {"species": "hfac", "name": "the neutral radical of the hexafluoroacetylacetonato ligand", "formula": "C5HF6O2", "smiles": "[O]C(=CC(=O)C(F)(F)F)C(F)(F)F", "spin": "doublet", "⟨S²⟩_in_ωB97M-V": 0.775}], "notes_on_the_results": {"doubts": ["ωB97M-V's reaction energy is 29 kJ/mol below CCSD(T)'s 515 (both electronic), so the main value is unsure.", "In PBE0-D3(BJ), Rh(chd) keeps 1 stray imaginary mode, of up to 51i cm⁻¹, which pushing the atoms that way didn't remove."]}, "run_times": ["search over shapes, conformers and spins, with the learned potential OrbMol-v2, 3 runs (14 to 29 atoms): 67 to 392 s each on 4 vCPUs (AMD EPYC).", "PBE0-D3(BJ) relaxations and vibrations, in the DFT code (29 atoms): 1,597 s on 16 vCPUs (AMD EPYC).", "single points in four functionals, with PBE0's charges and bond orders, in the DFT code (29 atoms): 534 s on 16 vCPUs (AMD EPYC).", "PBE0-D3(BJ) relaxations and vibrations, in the DFT code, 2 runs (14 to 15 atoms): 222 to 590 s each on 8 vCPUs (AMD EPYC).", "single points in four functionals, with PBE0's charges and bond orders, in the DFT code, 2 runs (14 to 15 atoms): 73 to 250 s each on 8 vCPUs (AMD EPYC).", "PBE0 single points without and with spin–orbit coupling, in the DFT code (29 atoms): 37 s on 16 vCPUs (AMD EPYC).", "CCSD(T) in a triple-zeta basis, and MP2 in a quadruple-zeta one, in the DFT code (29 atoms): 199 s on one H200.", "PBE0 single points without and with spin–orbit coupling, in the DFT code (15 atoms): 97 s on 4 vCPUs (AMD EPYC).", "CCSD(T) in a triple-zeta basis, and MP2 in a quadruple-zeta one, in the DFT code, in which at least one calculation stopped for want of memory (15 atoms): 327 s on 16 vCPUs (AMD EPYC).", "CCSD(T) in a triple-zeta basis, and MP2 in a quadruple-zeta one, in the DFT code (15 atoms): 685 s on 32 vCPUs (AMD EPYC).", "PBE0 single points without and with spin–orbit coupling, in the DFT code (14 atoms): 154 s on 8 vCPUs (AMD EPYC).", "CCSD(T) in a triple-zeta basis, and MP2 in a quadruple-zeta one, in the DFT code (14 atoms): 47 s on one H100.", "PBE0-D3(BJ) single points of the two unrelaxed fragments, in the DFT code (15 atoms): 36 s on 8 vCPUs (Intel Xeon)."]}